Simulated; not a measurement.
{"formula": "Ba2IrO4", "space_group": "P4/mmm", "property": "magnetocrystalline anisotropy and orbital moments", "method": {"name": "r²SCAN with spin–orbit coupling, in the projected form, by second variation, and then self-consistently", "program": "dft", "known_error": "Our tests hardly cover such a crystal, and so don't give its error. r²SCAN has no unique form for spins that can tilt. On 60 random magnets with small cells, in the DFT code but with older PAW data and coarser k-meshes, the spin–orbit part in its multicollinear form, which we trust less, differed from the projected form's by a median of 21%, and had the other sign for 6."}, "notes": ["With 4d and 5d ions we have set three insulators against measurements, whose sizes are uncertain by a factor of two or three. For SrRu₂O₆ and NaOsO₃ r²SCAN gave the measured easy axis, but a smaller size, by up to about five times, or fifteen with canting left out. For (NH₄)₂ReF₆, with rubidium standing in for its ammonium, it gave about twice the size that a powder's susceptibility suggests, and the other sign.", "The anisotropy is for 0 K, and includes the dipolar energy. We haven't tested the orbital moments against measurements.", "The remaining notes are on the crystal's structure and ground state.", "With spin–orbit coupling a gap in r²SCAN is usually too narrow, so it needn't be nearer the real one than the gap without.", "The magnetic orders were compared without spin–orbit coupling, which is strong on Ir, and can change which is lowest.", "r²SCAN can choose the wrong magnetic order, or give one to a crystal that really has none."], "caution": "Some of these results are doubtful; see the notes after them.", "structure": {"cell": {"a": 6.075, "c": 3.635}, "sites": [["Ba", "2e", 0, 0.5, 0.5], ["Ir", "1a", 0, 0, 0], ["O", "4j", 0.2221, 0.2221, 0]], "relaxed_in": "r²SCAN", "starting_structure": "a calculated one from the Alexandria database"}, "values": {"anisotropy_constant_MJ_per_m3": 19.0, "anisotropy_energy_meV_per_magnetic_atom": 16, "easy_axis": "c", "direction_is_clear_of_the_known_error": null, "orbital_moments_μB": {"spins along c": {"Ir": -0.037, "O": 0.024}, "spins along a": {"Ir": 0.236, "O": 0.0}}}, "ground_state": {"method": "r²SCAN", "program": "dft", "energy_above_hull_meV_per_atom": 20, "magnetic_order": "antiferromagnetic"}, "notes_on_the_results": {"notes": ["In the calculated order, spins are opposed in all of the Ir–Ir pairs at 3.64 Å. The real crystal's pattern can be another.", "These values may be far off, even in sign, since it is an insulator whose Ir has 4 of one spin's d orbitals, and 1 of the other's, over 80% full.", "Spin–orbit coupling is added to the collinear state by second variation, and then self-consistently. In r²SCAN the spin moments within atomic spheres are Ir ±1.17, O ±0.27 μB. Without spin–orbit coupling, and on a rough k-mesh, the gap is about 1.1 eV. With the coupling, the narrowest in the self-consistent runs is 0.91 eV.", "The easy axis comes out as c. Spins at right angles to it, along a, cost 15.91 meV per magnetic atom more, so K = 19.00 MJ/m³, to within about 0.01 from the k-points and their smearing.", "In meV per magnetic atom, the energy along a less that along c is made of +15.73 from spin–orbit coupling in second variation, +0.22 from making it self-consistent and −0.04 from the dipolar fields between the atoms (without a sample's shape). Half the change in each element's spin–orbit energy is Ba −0.54, Ir +19.69, O +0.44. That splits what two elements cause together equally between them, and would add up to the first part if second order were exact.", "Orbital moments are means over a site's atoms, projected on orthogonalised (Löwdin) atomic orbitals, in second variation, and positive where parallel to the atom's spin.", "The dipolar part is summed over the spin density of the run without spin–orbit coupling. It leaves out each atom's field on itself, taking an atom to be all the points that lie nearest to it. With touching spheres as the atoms, it would be −0.03 meV per magnetic atom, in place of −0.04.", "In its projected form, r²SCAN sees the spin density only along the direction that is being tested, so a tilt of the spins away from that direction has no exchange field.", "The finest k-mesh has 256 points, with a smearing of 0.05 eV. The directions are compared by their free energies at that smearing. The PAW data and the cutoff, of 627 eV, are the defaults of the DFT code.", "The remaining notes are on the crystal's structure and ground state.", "Another structure of this formula, one built by analogy with a form of Sr₂IrO₄, in space group I4_1/acd, lies 8 meV per atom below the crystal.", "Another structure of this formula, one from the Materials Project in space group I4/mmm, lies 6 meV per atom below the crystal.", "Without a U, the gap in r²SCAN of a compound with moments on an open d shell can be several times too narrow."]}, "run_times": {"this_property": ["r²SCAN single point (14 atoms, 32 k-points, spin-polarised): 12 s on 8 vCPUs (Intel Xeon).", "NumPy and SciPy, dipolar sum over the spin density: 8 s on 8 vCPUs (Intel Xeon).", "r²SCAN single point with force-theorem magnetic anisotropy, continued from the converged state, 2 runs (14 atoms, 32 k-points, spin-polarised): 49 s and 1.9 min (256-point k-mesh for the non-self-consistent bands) on 8 vCPUs (Intel Xeon).", "r²SCAN+SOC single point, 2 runs (14 atoms, 256 k-points, non-collinear): 2.3 to 3.2 min each on 8 vCPUs (Intel Xeon).", "Together these used 69 vCPU-minutes."]}}